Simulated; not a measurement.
{"formula": "Rb3Ni2Cl8", "space_group": "C2", "property": "relaxed structure and formation energy", "method": {"name": "r²SCAN+U+rVV10 (U = 2.4 eV on Ni)", "program": "dft", "known_error": "On oxides and halides with a U in our tests, it missed measured formation enthalpies by 0.03 eV per atom and volumes by 2% on average. Its competing phases and elements may have used any of our builds. Put on one zero, their energies agreed within 0.13 meV per atom in nine of ten, but about one magnetic run in fifty ended in another state."}, "notes": ["A learned potential took the relaxation's first steps, and DFT finished it. No distortion of lower symmetry was looked for, except any that an order of spins or orbitals brings, so the crystal may be unstable against one.", "The hull is built from a list of measured and predicted phases of these elements, in the same method. Most of those were relaxed by a learned potential and then loosely by DFT, which in a few left the potential's cell as it was.", "The energies of the metals with a U, and of O₂, F₂ and Cl₂, each have a shift that is fitted to measured formation enthalpies.", "The states at the Fermi level are averaged over about 0.1 eV.", "A label such as Rb1 counts that element's sites, in the structure's order.", "The formation energy is relative to bcc Rb, Ni's fitted energy and Cl₂'s fitted energy.", "Our list of phases has no other structure of this formula, so none was compared.", "r²SCAN+U+rVV10 can choose the wrong magnetic order, or give one to a crystal that really has none.", "With a U, an order of the d orbitals can distort a crystal far more than it really does."], "caution": "Some of these results are doubtful; see the notes after them.", "structure": {"cell": {"a": 11.893, "b": 7.05, "c": 9.732, "beta": 114.5}, "sites": [["Rb", "2a", 0, 0, 0], ["Rb", "4c", 0.2051, 0.0437, 0.624], ["Ni", "4c", 0.0948, 0.5463, 0.7793], ["Cl", "4c", 0.0218, 0.7988, 0.3187], ["Cl", "4c", 0.0271, 0.2944, 0.2861], ["Cl", "4c", 0.1935, 0.6194, 0.0206], ["Cl", "4c", 0.2309, 0.5402, 0.6806]], "relaxed_in": "r²SCAN+U+rVV10 (U = 2.4 eV on Ni)", "before_relaxation": {"source": "a calculated one from the Alexandria database", "space_group": "R-3m", "cell": {"a": 7.125, "c": 27.549}, "sites": [["Rb", "3a", 0, 0, 0], ["Rb", "6c", 0, 0, 0.2096], ["Ni", "6c", 0, 0, 0.4091], ["Cl", "6c", 0, 0, 0.3296], ["Cl", "18h", 0.1645, 0.8355, 0.1022]]}}, "values": {"formation_energy_eV_per_atom": -1.433, "energy_above_hull_meV_per_atom": 130, "band_gap_eV": 0.0, "states_at_fermi_level_per_eV_per_atom": 0.27, "unenhanced_sommerfeld_coefficient_mJ_per_K2_per_mol_of_atoms": 0.64, "density_g_per_cm3": 2.94, "volume_Å3_per_atom": 28.56, "magnetic_order": "antiferromagnetic", "kind_of_order_is_decided_in_this_method": false, "net_moment_μB_per_formula_unit": 0.0, "dimensions_of_bonding": 3, "is_polar": true, "nearest_neighbours_Å": {"Ni–Cl": 2.2, "Rb–Cl": 3.2}, "neighbours": {"Rb1 and Rb2": "10 Cl at 3.20 to 3.83 Å", "Ni": "4 Cl (1 at 2.20, 2 at 2.21 and 1 at 2.22 Å) [NiCl₄ tetrahedron, angles 103 to 119°]", "Cl1, Cl2 and Cl4": "1 Ni at 2.20 to 2.22 Å and 4 Rb at 3.32 to 3.68 Å", "Cl3": "1 Ni at 2.21 Å and 3 Rb (1 at 3.20, 1 at 3.49 and 1 at 3.83 Å)"}, "lowest_mixture_of_other_formulas": [{"formula": "RbNiCl3", "space_group": "P6_3/mmc", "share_of_atoms": 0.769, "formation_energy_eV_per_atom": -1.567, "structure_is_from": "the Materials Project"}, {"formula": "RbCl3", "space_group": "Pnma", "share_of_atoms": 0.154, "formation_energy_eV_per_atom": -1.216, "structure_is_by_analogy": true}, {"formula": "RbCl", "space_group": "Pm-3m", "share_of_atoms": 0.077, "formation_energy_eV_per_atom": -2.226, "structure_is_from": "the Materials Project"}], "energy_above_that_mixture_meV_per_atom": 130}, "notes_on_the_results": {"notes": ["The crystal's relaxation began in space group R-3m with 13 atoms in the primitive cell, and didn't keep that symmetry.", "The RbCl in the mixture lies 5 meV per atom below its usual form, which is in space group Fm-3m (COD 9009736).", "The magnetic order is undecided, since the lowest states are too close to rank with confidence.", "Occupations of the d shells' natural orbitals, out of 1 for each spin, with U = 2.4 eV on Ni: Ni, majority 1.00 × 5 and minority 1.00 × 2, 0.82, 0.21 × 2.", "The electrons with a U may settle in several states, and this is the lowest that a search found in this cell. The orbitals with a U have less symmetry than the starting structure, and the atoms were free to follow.", "Its Fermi level lies about 0.3 eV below a gap of about 1.7 eV, with 2 holes between them for every 26 atoms.", "The crystal comes out as a metal with its U, which suits insulators: a U favours moments, and an order of charges or orbitals that would open a gap can be missed."]}, "run_times": {"relaxation_and_ground_state": ["The learned potential PET-OMat, first guess at the structure, which DFT may not use (13 atoms): 7 s on 4 vCPUs (Intel Xeon).", "r²SCAN+U+rVV10 single point (13 atoms, 25 k-points, spin-polarised): 1.8 min on 4 vCPUs (Intel Xeon).", "r²SCAN+U+rVV10 search for the lowest filling of the orbitals, 2 runs (13 atoms, spin-polarised, light settings): 5.2 min (12 k-points) and 9.0 min (2×2×2 k-mesh) on 4 vCPUs (Intel Xeon).", "r²SCAN+U+rVV10 search for the lowest filling of the orbitals (26 atoms, 9 k-points, spin-polarised, light settings): 66 s on 16 vCPUs (Intel Xeon).", "r²SCAN+U+rVV10 single point, 6 runs (13 atoms): from 17 s (25 k-points, spin-polarised) to 63 s (30 k-points, spin-polarised) on 4 vCPUs (Intel Xeon), summing to 4.3 min.", "r²SCAN+U+rVV10 single point, 20 runs (spin-polarised): from 13 s (26 atoms, 9 k-points, light settings) to 3.1 min (52 atoms, 32 k-points, light settings) on 16 vCPUs (Intel Xeon), summing to 18 min.", "r²SCAN+U+rVV10 relaxation, 2 runs (13 atoms, 108 k-points, spin-polarised, 7 steps): 37 to 87 s each on 16 vCPUs.", "r²SCAN+U+rVV10 single point with band energies (26 atoms, 144 k-points, bands at 106 k-points, spin-polarised): 4.4 min on 16 vCPUs (Intel Xeon).", "Together these used 8.2 vCPU-hours."]}}